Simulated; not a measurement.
{"formula": "CsMnCl3", "space_group": "R-3m", "property": "electric field gradients and quadrupole couplings", "method": {"name": "r²SCAN+U+rVV10 (U = 1.7 eV on Mn)", "program": "dft", "known_error": "In our tests on 74 crystals, none a known magnet or with a U, 83 quadrupole couplings lay typically 10% from the measured ones, but small ones can be far off, and in four salts with nearly degenerate d orbitals Fe's Mössbauer splittings were mostly 1.6 to 3 times too large."}, "notes": ["The gradients are for atoms at rest. Vzz is the tensor's principal value of largest size. A coupling is the size of eQVzz/h, for the isotope's tabulated quadrupole moment Q (Stone, IAEA, INDC(NDS)-0833, 2021). A site's number counts its element's sites in the structure's order.", "The gradients are those of the magnetic state, whose order, uneven filling of the orbitals or slight distortion can give a site a gradient or an asymmetry that the structure's symmetry forbids. Where it makes a site's atoms differ, the largest is given. An NQR line leaves out the hyperfine field of that order, which would split it.", "The remaining notes are on the crystal's structure and ground state.", "In our tests on five chlorides and bromides, the gap in r²SCAN with a U was up to 1.5 eV too narrow.", "r²SCAN+U+rVV10 can choose the wrong magnetic order, or give one to a crystal that really has none."], "values": {"sites": {"Cs1": {"Vzz_1e21_V_per_m2": 1.55, "asymmetry": 0.0, "isotope": "133Cs", "quadrupole_coupling_size_MHz": 0.129, "highest_NQR_line_MHz": 0.028}, "Cs2": {"Vzz_1e21_V_per_m2": 2.27, "asymmetry": 0.0, "isotope": "133Cs", "quadrupole_coupling_size_MHz": 0.189, "highest_NQR_line_MHz": 0.04}, "Mn1": {"Vzz_1e21_V_per_m2": -0.62, "asymmetry": 0.0, "isotope": "55Mn", "quadrupole_coupling_size_MHz": 4.93, "highest_NQR_line_MHz": 1.48}, "Mn2": {"Vzz_1e21_V_per_m2": -0.113, "asymmetry": 0.0, "isotope": "55Mn", "quadrupole_coupling_size_MHz": 0.905, "highest_NQR_line_MHz": 0.272}, "Cl1": {"Vzz_1e21_V_per_m2": 9.93, "asymmetry": 0.02, "Vzz_axis": "towards a neighbouring Mn", "isotope": "35Cl", "quadrupole_coupling_size_MHz": 19.6, "highest_NQR_line_MHz": 9.81}, "Cl2": {"Vzz_1e21_V_per_m2": -5.58, "asymmetry": 0.32, "Vzz_axis": "at right angles to c", "isotope": "35Cl", "quadrupole_coupling_size_MHz": 11.0, "highest_NQR_line_MHz": 5.61}}}, "structure": {"cell": {"a": 7.239, "c": 27.267}, "sites": [["Cs", "3a", 0, 0, 0], ["Cs", "6c", 0, 0, 0.2196], ["Mn", "3b", 0, 0, 0.5], ["Mn", "6c", 0, 0, 0.3844], ["Cl", "9e", 0.5, 0, 0], ["Cl", "18h", 0.1596, 0.8404, 0.5571]], "relaxed_in": "r²SCAN+U+rVV10 (U = 1.7 eV on Mn)", "starting_structure": "a measured one from the Crystallography Open Database"}, "ground_state": {"method": "r²SCAN+U+rVV10", "program": "dft", "energy_above_hull_meV_per_atom": 0, "magnetic_order": "antiferromagnetic"}, "notes_on_the_results": {"notes": ["By Löwdin's projections, Cl1's p orbital along the axis of Vzz holds 1.80 electrons, and the two across it 1.89 each on average; Cl2's p orbital along the axis of Vzz holds 1.89 electrons, and the two across it 1.84 each on average. These counts move charge from anions to cations, so they compare only between sites with like neighbours, and to about 0.03 electron. In our tests an imbalance of under 0.2 electron followed the gradient poorly."]}, "run_times": {"this_property": ["r²SCAN+U+rVV10 single point with electric field gradients (30 atoms, 50 k-points, spin-polarised): 41 s on 16 vCPUs (AMD EPYC).", "r²SCAN+U+rVV10 single point (30 atoms, 50 k-points, spin-polarised): 37 s on 16 vCPUs (AMD EPYC).", "Together these used 21 vCPU-minutes."]}}